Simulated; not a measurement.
{"conductor": "Al3Sc (L12)", "boundary": "Σ7 (321)[-111] symmetric tilt boundary", "disorientation_deg": 38.2, "series": ["The resistance of grain boundaries in Al3Sc (L12): symmetric tilt about [-111]", "The resistance of grain boundaries in Al3Sc (L12): symmetric tilt about [11-2]", "The resistance of the Σ7 (321)[-111] symmetric tilt boundary in cubic conductors"], "method": "Landauer transmission at zero bias between two semi-infinite perfect crystals, from plane-wave PAW DFT in our DFT code, in r²SCAN, PBEsol and LAK (the meta-GGA of Lebeda, Aschebrock and Kümmel), all on one structure. The junction's potential comes from a slab of 348 atoms, with about 15 Å or more of each crystal, k-points that span 57 Å or more, Fermi–Dirac occupations at 300 K and no search for lower electronic states. Each crystal's potential comes from a bulk run of its own. The plane waves fade out smoothly around 330 eV in r²SCAN, 300 eV in PBEsol and 570 eV in LAK. The conductance per area, G, is averaged over the electrons' energies at 300 K, with the atoms at rest, and is summed over 237 inequivalent k-points in r²SCAN, which the program refined. With G₁ and G₂ the perfect crystals' ballistic conductances, the specific resistance is 1/G − (1/G₁ + 1/G₂)/2, a formula that takes the arriving electrons' directions to be randomised. 1 fΩ m² is 10⁻¹⁵ Ω m². In r²SCAN, PBEsol and LAK we left out the program's second self-consistent run, at 300 K and on refined k-points.", "structure_found_by": "The clean boundary is flat, ordered and at 0 K. 4,486 trials on interatomic potentials, ranked by the learned potential PET-MAD, proposed its forms, at the crystal's own composition. r²SCAN relaxed the best in a periodic bicrystal, whose boundaries are about 13 Å apart, and this is the lowest that ended soundly, or the simplest that ties with it. It was then set between two perfect crystals at r²SCAN's lattice, which were held at the offset of that bicrystal's grains, and r²SCAN relaxed the 19 Å between them again, in a slab with about 7 Å or more of each.", "tests": "On 15 ordered grain boundaries in 11 conductors, 25 Å of each crystal in the slab changed the resistance by at most 0.5%. Relaxing a region about 10 Å thicker around each of those boundaries changed its resistance by at most 2%. As a second code, SIESTA with TBtrans repeated 200 of our smaller ordered boundaries in PBEsol, on the same structures and by the same formula. Of those, 95 had a guest, and 183 were drawn at random. It gave no result on 2 more. Our DFT code's whole resistance differed from SIESTA's by a median 1.3%, and by at most 20%.", "lab_check": "We found no usable measurement of the resistance of a boundary or fault in such a compound. On elemental metals' clean boundaries this method missed its lab check, as in earlier studies, since real polycrystals resisted up to several times as much.", "results": {"r²SCAN": {"specific_resistance_fOhm_m2": 1.87, "conductance_per_fOhm_m2": 0.2749, "perfect_crystal's_ballistic_conductance_per_fOhm_m2": 0.565, "percent_of_channels_reflected": 51.4, "program's_estimate_of_the_k_sum's_error_in_the_conductance_percent": 0.6}, "PBEsol": {"specific_resistance_fOhm_m2": 1.83, "conductance_per_fOhm_m2": 0.2784, "perfect_crystal's_ballistic_conductance_per_fOhm_m2": 0.567, "percent_of_channels_reflected": 50.9, "program's_estimate_of_the_k_sum's_error_in_the_conductance_percent": 0.6}, "LAK": {"specific_resistance_fOhm_m2": 1.9, "conductance_per_fOhm_m2": 0.2725, "perfect_crystal's_ballistic_conductance_per_fOhm_m2": 0.565, "percent_of_channels_reflected": 51.7, "program's_estimate_of_the_k_sum's_error_in_the_conductance_percent": 0.6}}, "range_across_methods_as_percent_of_their_mean": 3.7, "resistivity_that_one_such_boundary_across_a_line_every_10_nm_would_add_uOhm_cm": {"r²SCAN": 18.7, "PBEsol": 18.3, "LAK": 19.0}, "copper_calculated_likewise": {"boundary": "Σ5 (210)[001] symmetric tilt boundary", "specific_resistance_fOhm_m2": {"r²SCAN": 0.142, "PBEsol": 0.14, "LAK": 0.146}, "this_boundary's_over_that": {"r²SCAN": 13, "PBEsol": 13, "LAK": 13}}, "the_boundary": {"about": "In r²SCAN, for the clean boundary in the periodic bicrystal. A bond joins unlike atoms within 3.61 Å. An atom is disturbed if its neighbours lie, as a root mean square, over a tenth of the shortest bond from their places in either grain.", "lattice_constants_A": [4.087, 4.087, 4.087], "energy_J_m2": 1.118, "excess_volume_A3_per_A2": 0.48, "repeat's_area_A2": 125.0, "the_boundary's_plane_is": "no mirror or glide plane", "disturbed_atoms_per_nm2": 32.0, "net_bonds_missing_per_nm2": 9.6, "shortest_distances_A": {"bicrystal": {"Al–Al": 2.51, "Al–Sc": 2.75, "Sc–Sc": 3.16}, "bulk": {"Al–Al": 2.89, "Al–Sc": 2.89, "Sc–Sc": 4.09}}}, "its_electrons": {"method": "r²SCAN", "percent_reflected_at_0.15_eV_below_the_Fermi_level_at_it_and_0.15_eV_above": [52, 51, 52]}, "structure": {"repeat_in_the_plane_A": [[9.4376, 8.8281, 0.0], [-4.7188, 8.8281, 0.0]], "lower_crystal": {"fills_the_heights_below_A": 3.786, "vectors_A": [[-7.0782, 0.0, 0.0], [-2.3594, -8.8281, 0.0], [2.3594, 3.1529, 1.0922]], "atoms_A": [["Sc", 3.594, 7.865, 4.059], ["Al", 5.953, 8.18, 5.697], ["Al", 3.594, 9.757, 6.243], ["Al", 3.594, 6.919, 6.79]]}, "atoms_between_A": [["Al", -1.119, 3.444, 4.069], ["Al", 1.236, 12.273, 4.067], ["Sc", 3.589, 7.862, 4.064], ["Sc", -3.49, 7.863, 4.061], ["Al", 8.313, 9.442, 4.612], ["Al", 1.233, 9.443, 4.613], ["Al", 3.589, 5.023, 4.614], ["Al", 5.952, 13.851, 4.613], ["Al", 1.23, 6.599, 5.166], ["Al", 3.588, 15.428, 5.159], ["Sc", 5.948, 11.013, 5.151], ["Sc", -1.13, 11.016, 5.156], ["Al", 1.23, 3.762, 5.709], ["Al", 3.585, 12.591, 5.702], ["Al", 5.952, 8.179, 5.7], ["Al", -1.123, 8.176, 5.7], ["Al", 3.586, 9.755, 6.251], ["Al", -3.488, 9.753, 6.252], ["Sc", -1.126, 5.335, 6.262], ["Sc", 1.221, 14.167, 6.253], ["Al", 3.582, 6.921, 6.795], ["Al", -3.486, 6.915, 6.785], ["Al", -1.125, 2.495, 6.792], ["Al", 1.222, 11.33, 6.797], ["Al", 3.575, 4.072, 7.352], ["Al", 5.946, 12.891, 7.343], ["Sc", 1.236, 8.498, 7.36], ["Sc", 8.316, 8.489, 7.36], ["Al", 3.571, 14.473, 7.892], ["Al", -1.132, 10.077, 7.899], ["Al", 5.946, 10.076, 7.892], ["Al", 1.219, 5.653, 7.921], ["Al", 5.953, 7.237, 8.435], ["Al", -1.118, 7.232, 8.436], ["Sc", 3.581, 11.65, 8.434], ["Sc", 1.232, 2.815, 8.449], ["Al", 1.196, 13.199, 9.003], ["Al", -3.493, 8.802, 9.006], ["Al", -1.138, 4.361, 9.003], ["Al", 3.573, 8.82, 9.015], ["Sc", 5.94, 14.79, 9.482], ["Sc", 3.584, 5.977, 9.51], ["Al", 8.308, 10.403, 9.531], ["Al", 1.209, 10.433, 9.542], ["Al", 3.602, 16.348, 10.096], ["Al", 5.9, 11.947, 10.132], ["Al", -1.203, 11.959, 10.158], ["Al", 1.256, 7.534, 10.167], ["Sc", -1.127, 9.107, 10.587], ["Sc", 5.964, 9.12, 10.591], ["Al", 3.548, 13.504, 10.657], ["Al", 1.211, 4.732, 10.776], ["Al", 5.988, 6.275, 11.05], ["Al", -1.045, 6.234, 11.063], ["Al", 3.579, 10.717, 11.215], ["Al", 1.246, 1.824, 11.225], ["Sc", -1.235, 3.424, 11.796], ["Sc", 1.039, 12.393, 11.855], ["Al", -3.448, 7.928, 11.862], ["Al", 3.534, 8.111, 11.885], ["Al", 1.234, 9.535, 12.101], ["Al", 8.371, 9.412, 12.103], ["Al", 5.983, 14.038, 12.131], ["Al", 3.424, 5.512, 12.249], ["Sc", 3.554, 15.261, 12.886], ["Al", 3.566, 12.287, 13.294], ["Al", 5.764, 7.644, 13.302], ["Al", -1.08, 7.597, 13.307], ["Al", 1.193, 3.283, 13.374], ["Sc", 5.829, 10.463, 13.631], ["Sc", -1.221, 10.408, 13.676], ["Al", 1.033, 5.954, 13.746], ["Al", 3.624, 4.325, 14.477], ["Al", 5.969, 13.219, 14.499], ["Al", 1.093, 8.733, 14.511], ["Al", 8.131, 8.807, 14.568], ["Al", 1.194, 11.637, 14.787], ["Al", -1.179, 2.809, 14.805], ["Sc", -3.588, 7.292, 14.874], ["Sc", 3.437, 7.226, 14.88], ["Al", 5.927, 5.721, 15.274], ["Al", -1.207, 5.699, 15.393], ["Al", 3.486, 10.103, 15.402], ["Al", 1.138, 1.278, 15.447], ["Al", 5.787, 8.56, 15.969], ["Al", -1.255, 8.539, 15.978], ["Sc", 3.497, 12.936, 16.015], ["Sc", 1.132, 4.1, 16.05], ["Al", 3.47, 15.756, 16.473], ["Al", 5.837, 11.336, 16.525], ["Al", -1.222, 11.322, 16.536], ["Al", 1.128, 6.915, 16.566], ["Al", 3.506, 5.375, 17.075], ["Al", 5.839, 14.232, 17.083], ["Sc", 1.134, 9.783, 17.114], ["Sc", 8.195, 9.797, 17.138], ["Al", 1.121, 12.634, 17.579], ["Al", -1.249, 3.809, 17.601], ["Al", 3.481, 8.208, 17.628], ["Al", -3.598, 8.219, 17.631], ["Sc", 5.849, 6.641, 18.16], ["Al", 3.494, 11.04, 18.169], ["Sc", -1.237, 6.642, 18.189], ["Al", 1.135, 2.214, 18.183], ["Al", 3.476, 13.883, 18.725], ["Al", 5.832, 9.471, 18.733], ["Al", -1.233, 9.471, 18.738], ["Al", 1.123, 5.054, 18.748], ["Sc", 3.499, 3.488, 19.261], ["Sc", 5.848, 12.319, 19.258], ["Al", 8.199, 7.888, 19.27], ["Al", 1.127, 7.893, 19.282], ["Al", 1.131, 10.744, 19.824], ["Al", 8.202, 10.746, 19.833], ["Al", 5.839, 15.15, 19.829], ["Al", 3.486, 6.323, 19.826], ["Al", -1.238, 4.746, 20.372], ["Al", 1.124, 13.576, 20.363], ["Sc", 3.482, 9.161, 20.37], ["Sc", -3.598, 9.16, 20.369], ["Al", -1.239, 7.583, 20.921], ["Al", 5.838, 7.582, 20.914], ["Al", 3.488, 11.997, 20.914], ["Al", 1.132, 3.168, 20.921], ["Al", 5.841, 10.422, 21.462], ["Al", -1.234, 10.422, 21.46], ["Sc", 1.124, 6.007, 21.467], ["Sc", 3.481, 14.836, 21.46], ["Al", 5.841, 13.257, 22.009], ["Al", 3.485, 4.429, 22.01], ["Al", 1.122, 8.847, 22.006], ["Al", 8.197, 8.844, 22.004]], "upper_crystal": {"fills_the_heights_above_A": 22.286, "vectors_A": [[7.0782, 0.0, 0.0], [2.3594, 8.8281, 0.0], [-2.3594, -3.1529, 1.0922]], "atoms_A": [["Sc", 1.125, 9.791, 17.098], ["Al", -1.235, 9.476, 18.737], ["Al", 1.125, 7.899, 19.283], ["Al", 1.125, 10.737, 19.829]]}}, "run_times": ["r²SCAN relaxation between two leads, in our DFT code (236 atoms): 17 s on one H200.", "r²SCAN transmission in our DFT code (348 atoms): 266 s on one H100.", "PBEsol transmission in our DFT code (348 atoms): 247 s on one H100.", "LAK transmission in our DFT code (348 atoms): 525 s on one H100."]}